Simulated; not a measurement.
{"formula": "Sr4Ru3O10", "space_group": "Cmce", "property": "Raman spectrum", "method": {"name": "harmonic modes at Γ, from force constants by displacements in r²SCAN", "program": "The DFT code, with our own scripts for the modes and their symmetries", "known_error": "In our tests on 8 metals, half of 23 measured Raman lines were met within 2.1%, but three were 13 to 15% off."}, "notes": ["Only a few kinds of bond are examined in naming a mode's motion, so it may also stretch others.", "The lines' areas aren't calculated.", "Scattering by magnons is left out.", "The k-points can move a metal's low modes far: in our tests a denser mesh raised one by half in one metal, and made a large imaginary one real in another.", "The remaining notes are on the crystal's structure and ground state.", "Without a U, r²SCAN can turn an insulating oxide or halide with moments into a metal.", "r²SCAN can give a metal moments that are too large, or that the real one lacks, and can choose the wrong order."], "caution": "Some of these results are doubtful; see the notes after them.", "structure": {"cell": {"a": 28.709, "b": 5.509, "c": 5.509}, "sites": [["Sr", "8d", 0.2961, 0, 0], ["Sr", "8d", 0.4303, 0, 0], ["Ru", "4a", 0, 0, 0], ["Ru", "8d", 0.1401, 0, 0], ["O", "8d", 0.0686, 0, 0], ["O", "8d", 0.2103, 0, 0], ["O", "8f", 0, 0.2031, 0.2969], ["O", "16g", 0.1389, 0.2145, 0.7146]], "relaxed_in": "r²SCAN", "starting_structure": "a measured one from the Crystallography Open Database"}, "values": {"lines_allowed_by_symmetry": 48, "strongest_line_cm-1": null, "strongest_line_percent_of_area": null, "strongest_line_efficiency_1e-9_per_cm_per_sr": null, "total_efficiency_1e-9_per_cm_per_sr": null, "lines": [{"frequency_cm-1": 39, "symmetry": "B1g", "kinetic_energy_and_motion": "O 70%, Sr 28%"}, {"frequency_cm-1": 48, "symmetry": "B2g", "kinetic_energy_and_motion": "O 59%, Sr 36%"}, {"frequency_cm-1": 71, "symmetry": "B1g", "kinetic_energy_and_motion": "Sr 40%, Ru 31%, O 30%"}, {"frequency_cm-1": 74, "symmetry": "B2g", "kinetic_energy_and_motion": "O 38%, Sr 34%, Ru 28%"}, {"frequency_cm-1": 95, "symmetry": "B1g", "kinetic_energy_and_motion": "Sr 91%"}, {"frequency_cm-1": 97, "symmetry": "B2g", "kinetic_energy_and_motion": "Sr 91%"}, {"frequency_cm-1": 107, "symmetry": "B1g", "kinetic_energy_and_motion": "Sr 86%"}, {"frequency_cm-1": 119, "symmetry": "B2g", "kinetic_energy_and_motion": "Sr 84%"}, {"frequency_cm-1": 121, "symmetry": "Ag", "kinetic_energy_and_motion": "Sr 58%, O 25%, Ru 17%"}, {"frequency_cm-1": 133, "symmetry": "B3g", "kinetic_energy_and_motion": "Sr 94%"}, {"frequency_cm-1": 138, "symmetry": "B1g", "kinetic_energy_and_motion": "Sr 72%, Ru 19%"}, {"frequency_cm-1": 138, "symmetry": "B2g", "kinetic_energy_and_motion": "Sr 71%, Ru 20%"}, {"frequency_cm-1": 154, "symmetry": "B1g", "kinetic_energy_and_motion": "Sr 67%, O 22%"}, {"frequency_cm-1": 157, "symmetry": "Ag", "kinetic_energy_and_motion": "Sr 58%, O 36%"}, {"frequency_cm-1": 160, "symmetry": "B3g", "kinetic_energy_and_motion": "Sr 97%"}, {"frequency_cm-1": 161, "symmetry": "B2g", "kinetic_energy_and_motion": "Sr 64%, O 29%"}, {"frequency_cm-1": 181, "symmetry": "Ag", "kinetic_energy_and_motion": "Ru 49%, Sr 29%, O 22%"}, {"frequency_cm-1": 195, "symmetry": "B1g", "kinetic_energy_and_motion": "O 80%"}, {"frequency_cm-1": 219, "symmetry": "B2g", "kinetic_energy_and_motion": "O 75%, Ru 18%"}, {"frequency_cm-1": 226, "symmetry": "Ag", "kinetic_energy_and_motion": "O 50%, Sr 40%"}, {"frequency_cm-1": 235, "symmetry": "B1g", "kinetic_energy_and_motion": "O 99%"}, {"frequency_cm-1": 236, "symmetry": "B2g", "kinetic_energy_and_motion": "O 95%"}, {"frequency_cm-1": 237, "symmetry": "B3g", "kinetic_energy_and_motion": "Ru 89%"}, {"frequency_cm-1": 245, "symmetry": "Ag", "kinetic_energy_and_motion": "O 88%"}, {"frequency_cm-1": 274, "symmetry": "B1g", "kinetic_energy_and_motion": "O 92%"}, {"frequency_cm-1": 275, "symmetry": "B2g", "kinetic_energy_and_motion": "O 89%"}, {"frequency_cm-1": 298, "symmetry": "B1g", "kinetic_energy_and_motion": "Ru 49%, O 45%"}, {"frequency_cm-1": 298, "symmetry": "B2g", "kinetic_energy_and_motion": "O 49%, Ru 45%"}, {"frequency_cm-1": 306, "symmetry": "B3g", "kinetic_energy_and_motion": "O 95%"}, {"frequency_cm-1": 327, "symmetry": "B1g", "kinetic_energy_and_motion": "O 80%, Ru 18%"}, {"frequency_cm-1": 331, "symmetry": "B2g", "kinetic_energy_and_motion": "O 78%, Ru 21%"}, {"frequency_cm-1": 332, "symmetry": "B1g", "kinetic_energy_and_motion": "O 74%, Ru 26%"}, {"frequency_cm-1": 342, "symmetry": "B2g", "kinetic_energy_and_motion": "O 79%, Ru 18%"}, {"frequency_cm-1": 365, "symmetry": "B2g", "kinetic_energy_and_motion": "O 96%"}, {"frequency_cm-1": 366, "symmetry": "B1g", "kinetic_energy_and_motion": "O 96%"}, {"frequency_cm-1": 371, "symmetry": "Ag", "kinetic_energy_and_motion": "O 87%"}, {"frequency_cm-1": 404, "symmetry": "B3g", "kinetic_energy_and_motion": "O 100%"}, {"frequency_cm-1": 422, "symmetry": "B3g", "kinetic_energy_and_motion": "O 100%"}, {"frequency_cm-1": 500, "symmetry": "B3g", "kinetic_energy_and_motion": "O 93%; stretches Ru–O"}, {"frequency_cm-1": 550, "symmetry": "Ag", "kinetic_energy_and_motion": "O 100%; stretches Ru–O"}, {"frequency_cm-1": 585, "symmetry": "B3g", "kinetic_energy_and_motion": "O 100%; stretches Ru–O"}, {"frequency_cm-1": 586, "symmetry": "Ag", "kinetic_energy_and_motion": "O 93%; stretches Ru–O"}, {"frequency_cm-1": 596, "symmetry": "Ag", "kinetic_energy_and_motion": "O 98%; stretches Ru–O"}, {"frequency_cm-1": 596, "symmetry": "B1g", "kinetic_energy_and_motion": "O 91%; stretches Ru–O"}, {"frequency_cm-1": 596, "symmetry": "B2g", "kinetic_energy_and_motion": "O 91%; stretches Ru–O"}, {"frequency_cm-1": 636, "symmetry": "B3g", "kinetic_energy_and_motion": "O 100%; stretches Ru–O"}, {"frequency_cm-1": 640, "symmetry": "Ag", "kinetic_energy_and_motion": "O 100%; stretches Ru–O"}, {"frequency_cm-1": 682, "symmetry": "B3g", "kinetic_energy_and_motion": "O 100%; stretches Ru–O"}], "optical_modes_by_where_symmetry_allows_them": {"Raman": "10Ag + 14B1g + 14B2g + 10B3g", "infrared": "16B1u + 16B2u + 9B3u", "neither Raman nor infrared": "10Au"}}, "ground_state": {"method": "r²SCAN", "program": "dft", "energy_above_hull_meV_per_atom": 0, "magnetic_order": "ferromagnetic", "kind_of_order_is_decided_in_this_method": false}, "notes_on_the_results": {"notes": ["In r²SCAN the crystal has no gap, so any laser would be in resonance.", "In its harmonic spectrum, by frozen waves, a mode at Γ or on the zone's boundary is too soft, beside the calculation's noise, to be sure of its frequency or that it's real.", "The remaining notes are on the crystal's structure and ground state.", "The magnetic order is undecided, since the lowest states are too close to rank with confidence.", "The ground state leaves out spin–orbit coupling, which is strong on Ru, and can change or remove the moments, and with them the order and any gap."]}, "run_times": {"this_property": ["r²SCAN finite-difference Γ-point phonons with their ground state (34 atoms, 243 k-points, spin-polarised): 3.0 h on 16 vCPUs (AMD EPYC)."]}}